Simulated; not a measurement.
{"formula": "Ag3AuSn6", "space_group": "P2_1/c", "property": "electric field gradients and quadrupole couplings", "method": {"name": "r²SCAN", "program": "dft", "known_error": "These runs use's own PAW data, which differ from the ground state's."}, "notes": ["The gradients are for atoms at rest. Vzz is the tensor's principal value of largest size. A coupling is the size of eQVzz/h, for the isotope's tabulated quadrupole moment Q (Stone, IAEA, INDC(NDS)-0833, 2021). A site's number counts its element's sites in the structure's order.", "Spin–orbit coupling is left out, which can move the gradients at and beside Au and Sn. In our tests it moved some heavy elements' by next to nothing, and Bi's in Bi₂Se₃ by over half.", "The remaining notes are on the crystal's structure and ground state.", "r²SCAN puts grey tin, the reference for Sn, about 0.1 eV per atom too far below white tin, the metal (against the real difference in Mehl et al., arXiv:2010.07168). So a metal's formation energy can be about 0.1 eV too high for each Sn atom, as our fit to measured intermetallics also finds, with a wide scatter. That changes its energy above the hull only where elemental Sn is a competing phase."], "caution": "Some of these results are doubtful; see the notes after them.", "values": {"sites": {"Ag1": {"Vzz_1e21_V_per_m2": 2.49, "asymmetry": 0.26}, "Ag2": {"Vzz_1e21_V_per_m2": 2.62, "asymmetry": 0.16}, "Au": {"Vzz_1e21_V_per_m2": 5.32, "asymmetry": 0.55, "Vzz_axis": "at 70° to its shortest bond (to Sn)", "isotope": "197Au", "quadrupole_coupling_size_MHz": 70.4, "highest_NQR_line_MHz": 36.9}, "Sn1": {"Vzz_1e21_V_per_m2": 14.0, "asymmetry": 0.72}, "Sn2": {"Vzz_1e21_V_per_m2": 3.37, "asymmetry": 0.36}, "Sn3": {"Vzz_1e21_V_per_m2": 3.85, "asymmetry": 0.97}}}, "structure": {"cell": {"a": 7.361, "b": 6.639, "c": 12.08, "beta": 126.72}, "sites": [["Ag", "2a", 0, 0, 0], ["Ag", "4e", 0.2817, 0.2284, 0.7494], ["Au", "2d", 0.5, 0, 0.5], ["Sn", "4e", 0.0817, 0.5986, 0.7533], ["Sn", "4e", 0.2332, 0.6173, 0.0899], ["Sn", "4e", 0.4395, 0.1225, 0.0843]], "relaxed_in": "r²SCAN", "starting_structure": "a calculated one from the Alexandria database"}, "ground_state": {"method": "r²SCAN", "program": "dft", "energy_above_hull_meV_per_atom": 111, "magnetic_order": "none"}, "notes_on_the_results": {"notes": ["By Löwdin's projections in the DFT code, Au's d orbitals hold 9.60 electrons, and dxy + dx²−y² − (dxz + dyz)/2 − dz² is −0.06, with z along the axis of Vzz. These counts move charge from anions to cations, so they compare only between sites with like neighbours, and to about 0.03 electron. A positive imbalance makes Vzz more positive, but uneven p orbitals, which aren't counted, often outweigh it.", "The gradient at Au is less sure than the known error says. Those of linear gold(I) were 11 to 38% too small, and those of square-planar gold(III) up to 1.9 mm/s off, most of all where the measured one is near zero.", "At Ag1, Ag2, Sn1, Sn2 and Sn3, a coarser mesh of k-points may change the gradient by up to a quarter, or by 0.04 × 10²¹ V/m² where it is small.", "Where the asymmetry is near 1, Vzz's sign and axis say little."]}, "run_times": {"this_property": ["r²SCAN single point with electric field gradients (20 atoms, 420 k-points): 61 s on 16 vCPUs (Intel Xeon).", "r²SCAN single point with electric field gradients on a coarser k-mesh as a check (20 atoms, 200 k-points): 49 s on 16 vCPUs (Intel Xeon).", "r²SCAN single point (20 atoms, 200 k-points): 49 s on 16 vCPUs (Intel Xeon).", "Together these used 42 vCPU-minutes."]}}